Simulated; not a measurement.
{"formula": "RbYIn2Cl6", "space_group": "R3", "property": "effective masses", "method": {"name": "r²SCAN+rVV10 without spin–orbit coupling or phonons, as the bare bands' conductivity masses, averaged over each edge's carriers at 300 K", "program": "The DFT code and BoltzTraP2 26.3.1", "known_error": "We have no test on bands as narrow as its holes', whose masses depend strongly on the functional, and whose real carriers often hop as small polarons, while in our tests the electrons' masses of 12 semiconductors were 8% off HSE06's."}, "notes": ["A carrier's mass is the harmonic mean over directions.", "The distance to the next band is the least at one k-point, among the states within 0.1 eV of the edge.", "Spin–orbit coupling on its heavy atoms can change the masses markedly.", "Coordinates of k are in the reciprocal axes of the conventional cell.", "The remaining notes are on the crystal's structure and ground state.", "The gap of a halide in r²SCAN+rVV10 is typically 25 to 35% too narrow, by our tests."], "caution": "The crystal's structure or ground state is in some doubt; see the notes after the results.", "values": {"electron_mass_mₑ": 1.1, "electron_masses_by_direction_mₑ": {"in the ab plane": 1.3, "along c": 0.79}, "electron_density_of_states_mass_mₑ": 3.3, "effective_density_of_conduction_states_at_300_K_per_cm3": 1.5e+20, "conduction_bottom_at": "zone-boundary point k = (0, 0.5, 1)", "distance_to_the_next_conduction_band_eV": 0.26, "hole_mass_mₑ": 3.4, "hole_masses_by_direction_mₑ": {"in the ab plane": 3.9, "along c": 2.6}, "hole_density_of_states_mass_mₑ": 3.5, "effective_density_of_valence_states_at_300_K_per_cm3": 1.7e+20, "valence_top_at": "zone-boundary point k = (0, 0, 1.5)", "distance_to_the_next_valence_band_eV": 0.35}, "structure": {"cell": {"a": 7.978, "c": 17.155}, "sites": [["Rb", "3a", 0, 0, 0], ["Y", "3a", 0, 0, 0.475], ["In", "3a", 0, 0, 0.2441], ["In", "3a", 0, 0, 0.7573], ["Cl", "9b", 0.0243, 0.4171, 0.2176], ["Cl", "9b", 0.078, 0.662, 0.04]], "relaxed_in": "r²SCAN+rVV10", "starting_structure": "a calculated one from the Alexandria database"}, "ground_state": {"method": "r²SCAN+rVV10", "program": "dft", "energy_above_hull_meV_per_atom": 57, "magnetic_order": "none"}, "notes_on_the_results": {"notes": ["The remaining notes are on the crystal's structure and ground state.", "The crystal's relaxation moved far from the starting structure."]}, "run_times": {"this_property": ["r²SCAN+rVV10 single point with band energies, 2 runs (10 atoms, 3×3×3 k-mesh): 11 s (bands at 1 k-point) and 15 s (bands at 30 k-points) on 4 vCPUs (Intel Xeon).", "r²SCAN+rVV10 single point with band energies, 4 runs (10 atoms, 3×3×3 k-mesh): from 15 s (bands at 224 k-points) to 30 s (bands at 320 k-points) on 16 vCPUs, summing to 87 s.", "BoltzTraP2, band interpolation and Boltzmann transport (10 atoms, 4 bands, 478 irreducible k-points): 4 s on 4 vCPUs (Intel Xeon).", "Together these used 25 vCPU-minutes."]}}